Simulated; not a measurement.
{"formula": "CsZnSbSe3", "space_group": "P2_1/m", "property": "orbital make-up of the electronic states", "method": {"name": "r²SCAN+rVV10, with Löwdin's projections of the states", "program": "our DFT code", "known_error": "In our tests on 61 crystals, our DFT code and VASP agreed within 0.05 eV on a centre and 1 point on a share nine times in ten, but another choice of orbitals often changes a share by 10 to 60% of itself, and typically moves a centre by 0.1 eV, or by 0.3 for an early metal's d and 0.7 for a metal's p."}, "notes": ["Our DFT code projects the states on free atoms' orbitals, made orthogonal by Löwdin's method, and our own script averages over energy, so counts and shares are approximate.", "A shell's centre is the mean energy of the middle 80% of its filled states, over all its element's atoms, and its marks are the means around their 10% and 90% points. Its count includes its share of the bonds, so a formally empty shell has one too.", "In our tests against measurement (in arXiv:1505.05245 and arXiv:2007.11150), r²SCAN put the d states of Zn and Cd 1.6 to 3.2 eV too high.", "Energies are from the valence-band top, and states are counted down to −17 eV. A shell may have gaps between its marks, so its centre is a mean and needn't be a level. Weight in a distant band can pull a mark far out, and the centre too.", "The shares of the highest filled and the lowest empty state are means over any states that are degenerate with them. Those within 0.3 eV can differ, since a flatter band nearby can outweigh that state.", "The rest of the states lies in shells that aren't named, such as most elements' outer s, or in no orbital, as between the atoms. Most metals' empty p shells aren't projected on, so their neighbours' counts and shares take in part of that weight.", "The empty d shell of Cs isn't projected on, so the other atoms' shares take in part of that weight.", "These states are calculated without spin–orbit coupling, which would split Cs 5p, Sb 5p and Se 4p.", "The remaining notes are on the crystal's structure and ground state.", "The gap in r²SCAN+rVV10 is typically 20 to 30% too narrow, by our tests."], "structure": {"cell": {"a": 9.739, "b": 4.131, "c": 10.086, "beta": 109.22}, "sites": [["Cs", "2e", 0.1977, 0.25, 0.2422], ["Zn", "2e", 0.0854, 0.25, 0.6114], ["Sb", "2e", 0.6624, 0.25, 0.1283], ["Se", "2e", 0.1342, 0.25, 0.8667], ["Se", "2e", 0.5457, 0.25, 0.8539], ["Se", "2e", 0.8191, 0.25, 0.4682]], "relaxed_in": "r²SCAN+rVV10", "starting_structure": "a calculated one from the Alexandria database"}, "values": {"filled_shells": {"Cs 5p": {"electrons_per_atom": 6.0, "centre_eV": -8.4, "lower_mark_eV": -8.8, "upper_mark_eV": -8.1}, "Zn 3d": {"electrons_per_atom": 10.0, "centre_eV": -6.51, "lower_mark_eV": -6.7, "upper_mark_eV": -6.2}, "Sb 5s": {"electrons_per_atom": 1.9, "centre_eV": -7.9, "lower_mark_eV": -12.2, "upper_mark_eV": -0.4}, "Sb 5p": {"electrons_per_atom": 2.4, "centre_eV": null, "lower_mark_eV": null, "upper_mark_eV": -2.0}, "Se 4p": {"electrons_per_atom": 4.9, "centre_eV": -2.17, "lower_mark_eV": -5.1, "upper_mark_eV": -0.6}}, "shares_within_0.3_eV_of_the_valence_band_top_percent": {"Se 4p": 76, "Sb 5s": 16, "Sb 5p": 3, "Zn 3d": 1, "the rest": 4}, "shares_within_0.3_eV_of_the_conduction_band_bottom_percent": {"Sb 5p": 58, "Se 4p": 20, "Sb 5s": 1, "the rest": 22}, "shares_of_the_highest_filled_state_percent": {"Se 4p": 79, "Sb 5s": 14, "Sb 5p": 2, "Zn 3d": 1, "the rest": 4}, "shares_of_the_lowest_empty_state_percent": {"Sb 5p": 56, "Se 4p": 16, "Sb 5s": 1, "the rest": 27}}, "ground_state": {"method": "r²SCAN+rVV10", "program": "our DFT code", "energy_above_hull_meV_per_atom": 29, "magnetic_order": "none"}, "notes_on_the_results": {"notes": ["Part of Sb 5p lies far down, among the s bands, which pull its lower mark down to −11.0 eV, and can pull its centre too, which comes out at −4.02 eV, so neither is given as a value.", "The highest energy at which Cs 5p holds most of the states is −8.03 eV, with no empty range between that and the next filled states."]}, "run_times": {"this_property": ["Our DFT code, r²SCAN+rVV10 single point with density of states (12 atoms, 54 k-points, 504-point k-mesh for the density of states): 82 s on 16 vCPUs (Intel Xeon)."]}}